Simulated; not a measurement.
{"formula": "BaAg2Hg2O4", "space_group": "P4/nbm", "property": "infrared spectrum", "method": {"name": "r²SCAN, from the harmonic vibrations at Γ and the Born charges", "program": "dft", "known_error": "In our tests of r²SCAN on 200 measured infrared and Raman lines of 41 crystals, half of the frequencies were within 1.6% and nine in ten within 7%, soft ones worst, but no intensity was compared with a measurement."}, "notes": ["Only a few kinds of bond are examined in naming a mode's motion, so it may also stretch others.", "The lines are at their harmonic, transverse frequencies. Stability away from Γ wasn't calculated. Intensities are areas, averaged over directions and for a mole of the formula as it's written. A relative one has the largest as 100, and is null where symmetry forbids the line. Brackets give the direction of the field that is absorbed. Only the main shares of the kinetic energy are given.", "The values leave out spin–orbit coupling.", "The remaining notes are on the crystal's structure and ground state.", "r²SCAN puts Cu's and Ag's filled d levels too high, so such a compound's gap is typically 0.8 to 1.5 eV too narrow, and can close."], "structure": {"origin_choice": 2, "cell": {"a": 6.821, "c": 7.091}, "sites": [["Ag", "4e", 0, 0, 0], ["Ba", "2b", 0.25, 0.25, 0.5], ["Hg", "4h", 0.75, 0.25, 0.2795], ["O", "8m", 0.0419, 0.9581, 0.2887]], "relaxed_in": "r²SCAN", "starting_structure": "a measured one from the Crystallography Open Database"}, "values": {"infrared_active_lines": 13, "strongest_line_cm-1": 575, "its_intensity_km_per_mol": 1707, "total_intensity_km_per_mol": 3293, "highest_polar_longitudinal_frequency_cm-1": 615, "lines": [{"frequency_cm-1": 43, "symmetry": "A1u", "relative_intensity": null, "raman_active": false, "kinetic_energy": "Ag 99%"}, {"frequency_cm-1": 45, "symmetry": "B2u", "relative_intensity": null, "raman_active": false, "kinetic_energy": "Ag 93%"}, {"frequency_cm-1": 47, "symmetry": "Eu (⊥ c)", "relative_intensity": 0, "raman_active": false, "kinetic_energy": "Ag 69%, Hg 22%"}, {"frequency_cm-1": 53, "symmetry": "Eg", "relative_intensity": null, "raman_active": true, "kinetic_energy": "Hg 90%"}, {"frequency_cm-1": 57, "symmetry": "Eu (⊥ c)", "relative_intensity": 0, "raman_active": false, "kinetic_energy": "Ag 73%, Hg 19%"}, {"frequency_cm-1": 57, "symmetry": "B1u", "relative_intensity": null, "raman_active": false, "kinetic_energy": "Hg 63%, Ag 32%"}, {"frequency_cm-1": 62, "symmetry": "Eg", "relative_intensity": null, "raman_active": true, "kinetic_energy": "Hg 61%, Ba 34%"}, {"frequency_cm-1": 65, "symmetry": "B2g", "relative_intensity": null, "raman_active": true, "kinetic_energy": "Hg 100%"}, {"frequency_cm-1": 74, "symmetry": "A2g", "relative_intensity": null, "raman_active": false, "kinetic_energy": "Ba 100%"}, {"frequency_cm-1": 78, "symmetry": "A2u (∥ c)", "relative_intensity": 0, "raman_active": false, "kinetic_energy": "Ag 41%, Hg 31%, Ba 28%"}, {"frequency_cm-1": 83, "symmetry": "Eu (⊥ c)", "relative_intensity": 3, "raman_active": false, "kinetic_energy": "Ag 50%, Ba 33%"}, {"frequency_cm-1": 87, "symmetry": "B1u", "relative_intensity": null, "raman_active": false, "kinetic_energy": "Ag 92%"}, {"frequency_cm-1": 88, "symmetry": "A1g", "relative_intensity": null, "raman_active": true, "kinetic_energy": "Hg 100%"}, {"frequency_cm-1": 90, "symmetry": "A2u (∥ c)", "relative_intensity": 1, "raman_active": false, "kinetic_energy": "Ag 57%, Ba 37%"}, {"frequency_cm-1": 92, "symmetry": "Eu (⊥ c)", "relative_intensity": 0, "raman_active": false, "kinetic_energy": "Hg 44%, Ba 38%"}, {"frequency_cm-1": 113, "symmetry": "Eg", "relative_intensity": null, "raman_active": true, "kinetic_energy": "Ba 66%, Hg 31%"}, {"frequency_cm-1": 113, "symmetry": "Eu (⊥ c)", "relative_intensity": 3, "raman_active": false, "kinetic_energy": "Ag 44%, Hg 36%"}, {"frequency_cm-1": 122, "symmetry": "B1g", "relative_intensity": null, "raman_active": true, "kinetic_energy": "O 100%"}, {"frequency_cm-1": 123, "symmetry": "B1u", "relative_intensity": null, "raman_active": false, "kinetic_energy": "Ag 57%, Hg 35%"}, {"frequency_cm-1": 128, "symmetry": "A2u (∥ c)", "relative_intensity": 5, "raman_active": false, "kinetic_energy": "Ag 56%, Ba 19%"}, {"frequency_cm-1": 174, "symmetry": "A2g", "relative_intensity": null, "raman_active": false, "kinetic_energy": "O 100%"}, {"frequency_cm-1": 181, "symmetry": "B2u", "relative_intensity": null, "raman_active": false, "kinetic_energy": "O 93%"}, {"frequency_cm-1": 224, "symmetry": "Eg", "relative_intensity": null, "raman_active": true, "kinetic_energy": "O 96%"}, {"frequency_cm-1": 240, "symmetry": "Eu (⊥ c)", "relative_intensity": 33, "raman_active": false, "kinetic_energy": "O 95%"}, {"frequency_cm-1": 274, "symmetry": "A1u", "relative_intensity": null, "raman_active": false, "kinetic_energy": "O 99%"}, {"frequency_cm-1": 398, "symmetry": "Eg", "relative_intensity": null, "raman_active": true, "kinetic_energy": "O 100%", "motion": "stretches Ag–O"}, {"frequency_cm-1": 414, "symmetry": "B2g", "relative_intensity": null, "raman_active": true, "kinetic_energy": "O 100%", "motion": "stretches Ag–O"}, {"frequency_cm-1": 441, "symmetry": "Eu (⊥ c)", "relative_intensity": 0, "raman_active": false, "kinetic_energy": "O 76%, Ag 23%", "motion": "stretches Ag–O"}, {"frequency_cm-1": 451, "symmetry": "A2u (∥ c)", "relative_intensity": 37, "raman_active": false, "kinetic_energy": "O 83%, Ag 17%", "motion": "stretches Ag–O"}, {"frequency_cm-1": 453, "symmetry": "B1u", "relative_intensity": null, "raman_active": false, "kinetic_energy": "O 82%, Ag 18%", "motion": "stretches Ag–O"}, {"frequency_cm-1": 453, "symmetry": "A1g", "relative_intensity": null, "raman_active": true, "kinetic_energy": "O 100%", "motion": "stretches Ag–O"}, {"frequency_cm-1": 504, "symmetry": "A1g", "relative_intensity": null, "raman_active": true, "kinetic_energy": "O 100%", "motion": "stretches Hg–O"}, {"frequency_cm-1": 515, "symmetry": "A2u (∥ c)", "relative_intensity": 8, "raman_active": false, "kinetic_energy": "O 97%", "motion": "stretches Hg–O"}, {"frequency_cm-1": 548, "symmetry": "B2g", "relative_intensity": null, "raman_active": true, "kinetic_energy": "O 100%", "motion": "stretches Hg–O"}, {"frequency_cm-1": 565, "symmetry": "B1u", "relative_intensity": null, "raman_active": false, "kinetic_energy": "O 99%", "motion": "stretches Hg–O"}, {"frequency_cm-1": 570, "symmetry": "Eg", "relative_intensity": null, "raman_active": true, "kinetic_energy": "O 87%", "motion": "stretches Hg–O"}, {"frequency_cm-1": 575, "symmetry": "Eu (⊥ c)", "relative_intensity": 100, "raman_active": false, "kinetic_energy": "O 88%", "motion": "stretches Hg–O"}]}, "ground_state": {"method": "r²SCAN", "program": "dft", "energy_above_hull_meV_per_atom": 0, "magnetic_order": "none"}, "notes_on_the_results": {"notes": ["By symmetry, the optical modes are 3A1g + B1g + 3B2g + 6Eg, seen in Raman spectra alone; 5A2u + 8Eu, seen in infrared spectra alone; and 2A1u + 2A2g + 5B1u + 2B2u, seen in neither.", "The Born charges, as means over directions and each element's atoms, are 0.67 for Ag, 2.95 for Ba, 1.72 for Hg and −1.93 for O. A line's dipole needn't follow from the mean Born charges, since their principal values run from 0.18 to 1.59 for Ag, from 0.66 to 2.91 for Hg and from −2.67 to −1.38 for O."]}, "run_times": {"this_property": ["r²SCAN DFPT Γ-point phonons, permittivity and Born charges with their ground state (18 atoms, 48 k-points, further k-points of its own for the field's response): 72 s on 16 vCPUs (Intel Xeon)."]}}